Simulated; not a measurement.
{"reaction": "ScCl2(OtBu) → ScCl2 + OtBu", "what": "Loss of OtBu from (tert-butoxo)dichloroscandium as a radical, in the gas", "ligands": {"OtBu": "tert-butoxo"}, "about": "Each species is calculated as one uncharged molecule in vacuum, in its lowest form found, whatever its form in a real solid, liquid or vapour. Molecules are chosen to fill series, and some have never been made.", "series": ["Loss of OtBu from MCl2(OtBu) as a radical, in the gas", "Loss of X from ScCl2X as a radical, in the gas", "Loss of OtBu from Sc(OtBu)Z2 as a radical, in the gas"], "method": {"program": "The DFT code, in Gaussian basis sets, with all electrons and scalar relativity (X2C).", "structures": "Shapes, conformers and spins were searched with the learned potential OrbMol-v2. The lowest few of each spin were then relaxed in PBE0-D3(BJ), which also gave the harmonic vibrations. That used x2c-TZVPPall on C and H, and the energies' basis on other atoms.", "energies": "Single points on those structures, each with a search for lower electronic states, in x2c-TZVPPall (quadruple zeta from K on) with added diffuse functions, and with no counterpoise correction. Open shells are unrestricted, and so is a singlet where that lowers it. Each species has the spin that is lowest in ωB97M-V, which is the main method. ωB97M(2) is a double hybrid. Its second-order term can fail badly for a partly filled d shell, above all in the first row.", "CCSD(T)": "On restricted Hartree–Fock orbitals, in x2c-TZVPPall, plus MP2's change on going to x2c-QZVPPall with added diffuse functions. Hf to Hg instead have cc-pwCVTZ-PP and cc-pwCVQZ-PP, with core potentials. The valence is correlated, with any shells just under it, and the rest is frozen. It isn't extrapolated to a complete basis.", "thermal_terms": "An ideal gas at 1 bar, of rigid rotors with PBE0-D3(BJ)'s unscaled harmonic vibrations. The entropy of modes under about 100 cm⁻¹ is damped by Grimme's formula. Only one conformer counts, so entropies and free energies of floppy molecules are rough. All the methods share these terms, and the spin–orbit shift.", "charges_and_bond_orders": "Intrinsic charges and spin populations come from the DFT code's own form of intrinsic atomic orbitals, and bond orders are Wiberg–Mayer indices in similar orbitals.", "spin_orbit_coupling": "Only degenerate radicals' first-order lowering is counted, from their PBE0 orbitals, or for a free atom from the DFT code's built-in PBE atom."}, "check_against_measurements": "This reaction counts as unchecked, as the check had too few cases like it. On 30 measured transition metals' bond enthalpies (nearly all to F, Cl or methyl, and none of them to Zr or Hf), ωB97M-V is off by a mean of 18 kJ/mol (4.8%), and passes the marks that were set beforehand.", "check_of_the_search": "Of 139 random reactions that were searched again, with 2.5 times the effort and other random starts, 0 of 263 species and 2 of 32 saddles came out over 4 kJ/mol lower. The largest fall in a barrier was 41 kJ/mol (13%). The reaction enthalpies moved by a mean of 0.1 kJ/mol (0.04%). That leaves out 1 whose repeat hadn't ended.", "doubts": ["Some of these results are doubtful; see the notes after them."], "products_less_reactants": {"enthalpy_at_298_K_kJ_per_mol": {"ωB97M-V": 488.5, "PBE0-D3(BJ)": 480.6, "r²SCAN-D4": 483.5, "ωB97M(2)": 504.6, "CCSD(T)": 517.9}, "agreement": "The 5 values agree on its sign. They span 37 kJ/mol, or 8% of ωB97M-V's.", "its_parts_kJ_per_mol": {"ωB97M-V electronic energy": 498.6, "spin–orbit shift": -0.8, "PBE0-D3(BJ) zero-point energy": -9.5, "heating to 298 K": 0.1}, "PBE0-D3(BJ)_entropy_at_298_K_J_per_mol_K": 159, "ωB97M-V_Gibbs_energy_at_1_bar_kJ_per_mol": {"298 K": 441, "500 K": 406, "700 K": 371}, "D3(BJ)_dispersion's_part_of_PBE0's_value_kJ_per_mol": 11.1}, "the_broken_bond_in_PBE0-D3(BJ)": {"ligand": "OtBu", "distances_Å": {"Sc–O": 1.813}, "bond_order": 1.09, "relaxed_force_constant_N_per_m": 415, "ligand's_intrinsic_charge_e": -0.33, "ligand's_Bader_charge_e": -0.6, "electronic_energy_to_part_the_unrelaxed_fragments_kJ_per_mol": 499, "their_relaxation_afterwards_kJ_per_mol": {"the rest": -3, "the ligand": -6}}, "ceilings_on_the_rate": {"method": "A rough ceiling, as no path was searched: the equilibrium constant, times the rate at which the two products would rejoin if every collision of hard spheres 5 Å across did so, and at most kT/h. A barrier to rejoining, a change of spin or the need to line up makes the real rate lower, perhaps by powers of ten. It's the forward rate alone, in the high-pressure limit, so a small molecule at a reactor's pressure can be far slower, and a surface far faster. The rates aren't checked against measurements, and an error of 10 kJ/mol changes one 8-fold at 300 °C. The methods share their entropies, whose error can be tenfold too, and isn't in the spread.", "200 °C": {"log10_of_the_rate_per_s": {"ωB97M-V": -35.6, "PBE0-D3(BJ)": -34.7, "r²SCAN-D4": -35.0, "ωB97M(2)": -37.4, "CCSD(T)": -38.8}, "spread_across_methods_in_powers_of_ten": 4.1, "in_ωB97M-V": {"set_by": "the products' parting", "ΔH_kJ_per_mol": 487, "log10_of_the_prefactor_of_exp(−ΔH/RT)_per_s": 18.2}}, "300 °C": {"log10_of_the_rate_per_s": {"ωB97M-V": -26.1, "PBE0-D3(BJ)": -25.4, "r²SCAN-D4": -25.7, "ωB97M(2)": -27.6, "CCSD(T)": -28.8}, "spread_across_methods_in_powers_of_ten": 3.4, "in_ωB97M-V": {"set_by": "the products' parting", "ΔH_kJ_per_mol": 486, "log10_of_the_prefactor_of_exp(−ΔH/RT)_per_s": 18.1}}, "400 °C": {"log10_of_the_rate_per_s": {"ωB97M-V": -19.5, "PBE0-D3(BJ)": -18.9, "r²SCAN-D4": -19.1, "ωB97M(2)": -20.7, "CCSD(T)": -21.8}, "spread_across_methods_in_powers_of_ten": 2.9, "in_ωB97M-V": {"set_by": "the products' parting", "ΔH_kJ_per_mol": 484, "log10_of_the_prefactor_of_exp(−ΔH/RT)_per_s": 18.1}}}, "species": [{"species": "ScCl2(OtBu)", "name": "(tert-butoxo)dichloroscandium", "formula": "C4H9Cl2OSc", "spin": "singlet", "starts_relaxed": {"by the learned potential": 32, "by DFT, until clearly higher": 1}, "in_PBE0-D3(BJ)": {"bonds_to_the_centre": [{"ligand": "Cl", "count": 2, "distances_Å": {"Sc–Cl": 2.306}, "bond_order": 0.83, "relaxed_force_constant_N_per_m": 197, "ligand's_intrinsic_charge_e": -0.51}, {"ligand": "OtBu", "count": 1, "distances_Å": {"Sc–O": 1.813}, "bond_order": 1.09, "relaxed_force_constant_N_per_m": 415, "ligand's_intrinsic_charge_e": -0.33}], "angles_degrees": {"Cl–Sc–Cl": [124], "Cl–Sc–O": [118]}, "centre's_charge_e": {"intrinsic": 1.35, "Bader": 2.04}, "dipole_moment_D": 3.78, "highest_filled_level_eV": -8.42, "orbital_gap_eV": 6.01, "zero_point_energy_kJ_per_mol": 335.9, "entropy_at_298_K_J_per_mol_K": 464, "strongest_harmonic_infrared_bands_[cm⁻¹,km/mol]": [[460, 125], [479, 90], [1083, 395], [1225, 278], [3135, 68]], "atoms_Å": "Sc 0.000 0.000 0.000; Cl -0.876 -1.660 1.339; Cl 2.181 0.735 0.140; C -2.304 2.772 -1.650; C -1.929 1.395 -2.178; C -1.156 1.511 -3.483; C -3.165 0.526 -2.352; O -1.087 0.778 -1.225; H -1.408 3.375 -1.496; H -2.953 3.292 -2.356; H -2.833 2.682 -0.699; H -0.870 0.521 -3.844; H -1.765 1.992 -4.250; H -0.251 2.102 -3.337; H -2.885 -0.467 -2.705; H -3.691 0.419 -1.402; H -3.849 0.969 -3.079"}}, {"species": "ScCl2", "name": "scandium dichloride", "formula": "Cl2Sc", "spin": "doublet", "⟨S²⟩_in_ωB97M-V": 0.751, "starts_relaxed": {"by the learned potential": 8, "by DFT, until clearly higher": 3}, "in_PBE0-D3(BJ)": {"bonds_to_the_centre": [{"ligand": "Cl", "count": 2, "distances_Å": {"Sc–Cl": 2.284}, "bond_order": 0.89, "relaxed_force_constant_N_per_m": 189, "ligand's_intrinsic_charge_e": -0.49}], "angles_degrees": {"Cl–Sc–Cl": [135]}, "centre's_charge_e": {"intrinsic": 0.98, "Bader": 1.46}, "centre's_intrinsic_spin_population": 1.03, "dipole_moment_D": 3.52, "highest_filled_level_eV": -5.46, "orbital_gap_eV": 2.85, "zero_point_energy_kJ_per_mol": 5.2, "entropy_at_298_K_J_per_mol_K": 300, "strongest_harmonic_infrared_bands_[cm⁻¹,km/mol]": [[350, 75], [462, 177]], "atoms_Å": "Sc 0.000 0.000 0.000; Cl 2.242 -0.283 -0.335; Cl -1.872 -0.150 -1.300"}}, {"species": "OtBu", "name": "tert-butoxyl radical", "formula": "C4H9O", "smiles": "CC(C)(C)[O]", "spin": "doublet", "⟨S²⟩_in_ωB97M-V": 0.754}], "notes_on_the_results": {"doubts": ["ωB97M-V's reaction energy is 29 kJ/mol below CCSD(T)'s 528 (both electronic), so the main value is unsure."]}, "run_times": ["search over shapes, conformers and spins, with the learned potential OrbMol-v2, 3 runs (3 to 17 atoms): 13 to 65 s each on 4 vCPUs (AMD EPYC, Intel Xeon).", "PBE0-D3(BJ) relaxations and vibrations, in the DFT code (17 atoms): 228 s on 8 vCPUs (AMD EPYC).", "single points in four functionals, with PBE0's charges and bond orders, in the DFT code (17 atoms): 161 s on 8 vCPUs (AMD EPYC).", "PBE0-D3(BJ) relaxations and vibrations, in the DFT code, 2 runs (3 to 14 atoms): 50 to 293 s each on 4 vCPUs (AMD EPYC).", "single points in four functionals, with PBE0's charges and bond orders, in the DFT code, 2 runs (3 to 14 atoms): 85 to 111 s each on 4 vCPUs (AMD EPYC).", "CCSD(T) in a triple-zeta basis, and MP2 in a quadruple-zeta one, in the DFT code, 2 runs (14 to 17 atoms): 158 to 569 s each on 16 vCPUs (AMD EPYC).", "CCSD(T) in a triple-zeta basis, and MP2 in a quadruple-zeta one, in the DFT code (3 atoms): 61 s on 4 vCPUs (AMD EPYC).", "PBE0-D3(BJ) single points of the two unrelaxed fragments, in the DFT code (14 atoms): 22 s on 4 vCPUs (AMD EPYC)."]}